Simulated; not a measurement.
{"material": "amorphous Ca₀.₇Si₀.₃O₁.₁₁N₀.₁₂ on InP", "family": "amorphous insulators on silicon, germanium and other cubic channels", "design": {"channel": "InP", "host": "Ca", "guest": "Si", "share": 0.3, "nitrogen": 0.1}, "what": "one periodic stack of amorphous Ca₀.₇Si₀.₃O₁.₁₁N₀.₁₂ and InP(001), with two interfaces", "formula": "Ca49In48N10O88P40Si21", "method": "A stack is periodic, with two abrupt interfaces on InP(001), and has no native oxide, interlayer, hydrogen or fixed charge. Both of the channel's faces end in In. The insulator has just enough extra anions to take the electrons of the faces' cut bonds. The insulator was melted and quenched between the faces by the learned potential PET-MAD, with every mass set to 25 u, under restraints that keep the channel whole, its back bonds free of anions, the anions apart and the film unpolarised. Then r²SCAN relaxed it for up to about eight steps at one k-point, with the channel's inner planes held, and lined up the two sides by the potentials at their atoms. The insulator's edges are medians over 6 cells of the glass alone, which PET-MAD quenched and r²SCAN relaxed. They are from PBE0 with 1/ε∞ of exact exchange, in one snapshot of PET-MAD's zero-point and 300 K vibrations. The channel's edges are HSE06's at r²SCAN's lattice, with the valence edge raised as spin–orbit coupling raises r²SCAN's. The code is our DFT code, but for the channel's lattice and spin–orbit shift and the glass's ε∞, which are VASP's.", "check_against_measurements": {"summary": "This method failed its check, against internal photoemission from one group on 12 channels and photoemission from seven groups on silicon. Between channels, a change in the insulator's conduction edge over the channel's valence edge was 0.68 eV off (root mean square), where 0.5 was allowed and predicting no change gives 0.70. A change of insulator was 0.69 eV off for electrons, against 0.64, and 0.87 for holes, against 0.92. Without silica, both were about twice as far off as predicting no change. Against internal photoemission, the conduction edges of insulators other than silica lay 0.5 eV too low on silicon, on average, and 0.5 eV too high on germanium. Barriers for holes were 0.7 eV too high on average, and Al₂O₃'s and HfO₂'s on silicon 0.9 to 2.3 eV too high. Nine of the alloy channels weren't compared, SiGe among them. The channel's gap, which the barrier for electrons subtracts, is unchecked, as are the density, the permittivity and the bonds.", "properties": {}}, "caveats": ["The potential feels no long-range field, and it sets where the ions near the interface end up, and so the interface's dipole. Melting eight pairs again in r²SCAN moved their mean barriers by up to 0.7 eV, and the standard errors leave that out.", "A stack has a gap if r²SCAN gives it over 0.3 eV at its one k-point. The others are averaged in, and the mean is unsound if they are the majority.", "By our own rule, a cell is partly crystallised if its cations' strongest Bragg peak is over half a perfect crystal's. Glassy ones have 0.15 to 0.4 of it, and some lie between.", "The hybrid's gaps of these glasses can miss those of real films by about 2 eV either way. Silica's is 9.9 eV against a measured 8.9 (Afanas'ev and Stesmans, 2000)."], "this_stack": {"electron_barrier_ev": 2.968, "hole_barrier_ev": 0.758, "r2scan_gap_at_one_k_point_ev": 0.931}, "mean_of_all_stacks": {"electron_barrier_ev": 2.645, "hole_barrier_ev": 1.084, "percent_with_a_gap": 90.0}, "partly_crystallised": false, "strongest_bragg_peak_of_the_cations": 0.186, "mean_atom_of_the_channel_faces": {"bonds_to_insulator_anions": 2.062, "bonds_to_insulator_cations": 0.125, "bonds_along_the_face": 0.0, "share_with_under_four_bonds": 0.125}, "largest_force_left_ev_angstrom": 0.165, "quench_ps": 13.8, "structure_from_learned_potential": {"lattice_angstrom": [[11.81, 0.0, 0.0], [0.0, 11.81, 0.0], [0.0, 0.0, 36.992]], "sites_fractional": [["In", 0.0145, 0.9889, 0.4009], ["In", 0.1973, 0.2198, 0.41], ["In", 0.0294, 0.5112, 0.3928], ["In", 0.2481, 0.7397, 0.4006], ["In", 0.5136, 0.0276, 0.3986], ["In", 0.7461, 0.2279, 0.3996], ["In", 0.4946, 0.4665, 0.3954], ["In", 0.7748, 0.7798, 0.3992], ["P", 0.1334, 0.361, 0.3599], ["P", 0.365, 0.1356, 0.3634], ["P", 0.1381, 0.8699, 0.3591], ["P", 0.3831, 0.6179, 0.3609], ["P", 0.6367, 0.365, 0.3581], ["P", 0.8832, 0.1168, 0.3604], ["P", 0.6243, 0.8791, 0.3612], ["P", 0.877, 0.6265, 0.3609], ["In", 0.9977, 0.2478, 0.3195], ["In", 0.2568, 0.0043, 0.3202], ["In", 0.0026, 0.7514, 0.3197], ["In", 0.2524, 0.4982, 0.3195], ["In", 0.4948, 0.2457, 0.3196], ["In", 0.751, 0.0013, 0.3197], ["In", 0.5021, 0.751, 0.3202], ["In", 0.7541, 0.503, 0.3193], ["P", 0.125, 0.125, 0.2793], ["P", 0.375, 0.375, 0.2793], ["P", 0.125, 0.625, 0.2793], ["P", 0.375, 0.875, 0.2793], ["P", 0.625, 0.125, 0.2793], ["P", 0.875, 0.375, 0.2793], ["P", 0.625, 0.625, 0.2793], ["P", 0.875, 0.875, 0.2793], ["In", 0.0, 0.0, 0.2394], ["In", 0.25, 0.25, 0.2394], ["In", 0.0, 0.5, 0.2394], ["In", 0.25, 0.75, 0.2394], ["In", 0.5, 0.0, 0.2394], ["In", 0.75, 0.25, 0.2394], ["In", 0.5, 0.5, 0.2394], ["In", 0.75, 0.75, 0.2394], ["P", 0.125, 0.375, 0.1995], ["P", 0.375, 0.125, 0.1995], ["P", 0.125, 0.875, 0.1995], ["P", 0.375, 0.625, 0.1995], ["P", 0.625, 0.375, 0.1995], ["P", 0.875, 0.125, 0.1995], ["P", 0.625, 0.875, 0.1995], ["P", 0.875, 0.625, 0.1995], ["In", 0.0, 0.25, 0.1596], ["In", 0.25, 0.0, 0.1596], ["In", 0.0, 0.75, 0.1596], ["In", 0.25, 0.5, 0.1596], ["In", 0.5, 0.25, 0.1596], ["In", 0.75, 0.0, 0.1596], ["In", 0.5, 0.75, 0.1596], ["In", 0.75, 0.5, 0.1596], ["P", 0.125, 0.125, 0.1197], ["P", 0.375, 0.375, 0.1197], ["P", 0.125, 0.625, 0.1197], ["P", 0.375, 0.875, 0.1197], ["P", 0.625, 0.125, 0.1197], ["P", 0.875, 0.375, 0.1197], ["P", 0.625, 0.625, 0.1197], ["P", 0.875, 0.875, 0.1197], ["In", 0.9964, 0.0015, 0.0777], ["In", 0.2502, 0.2503, 0.0817], ["In", 0.9958, 0.5011, 0.0811], ["In", 0.249, 0.7544, 0.0805], ["In", 0.4997, 0.0026, 0.0798], ["In", 0.7454, 0.2565, 0.078], ["In", 0.5016, 0.4987, 0.079], ["In", 0.7523, 0.7548, 0.0794], ["P", 0.121, 0.373, 0.0441], ["P", 0.3875, 0.1444, 0.0424], ["P", 0.128, 0.8728, 0.0365], ["P", 0.3881, 0.6439, 0.042], ["P", 0.6249, 0.3813, 0.0331], ["P", 0.8643, 0.1312, 0.0351], ["P", 0.6293, 0.8838, 0.0397], ["P", 0.883, 0.6282, 0.0378], ["In", 0.0084, 0.2475, 0.0003], ["In", 0.2601, 0.0208, 0.0057], ["In", 0.0472, 0.7014, 0.9979], ["In", 0.2586, 0.5036, 0.0139], ["In", 0.4854, 0.2656, 0.9894], ["In", 0.7148, 0.025, 0.9947], ["In", 0.5086, 0.7648, 0.9966], ["In", 0.7091, 0.5613, 0.0038], ["O", 0.5815, 0.9262, 0.6532], ["O", 0.116, 0.8203, 0.7823], ["Ca", 0.1831, 0.7622, 0.8358], ["Ca", 0.6656, 0.3297, 0.5896], ["O", 0.6799, 0.7051, 0.442], ["O", 0.1462, 0.6092, 0.422], ["O", 0.9625, 0.0416, 0.8277], ["O", 0.3305, 0.7488, 0.4503], ["O", 0.0453, 0.3199, 0.9525], ["O", 0.4002, 0.2318, 0.8701], ["Ca", 0.2454, 0.9633, 0.7872], ["O", 0.4794, 0.8957, 0.5827], ["Ca", 0.4138, 0.3231, 0.5538], ["Si", 0.4327, 0.5427, 0.6398], ["Ca", 0.593, 0.9124, 0.7723], ["O", 0.404, 0.8566, 0.7712], ["Ca", 0.1545, 0.3766, 0.6768], ["Ca", 0.9126, 0.5827, 0.5863], ["O", 0.9833, 0.3876, 0.5678], ["O", 0.0585, 0.8268, 0.4795], ["O", 0.0354, 0.9508, 0.6721], ["O", 0.636, 0.1069, 0.7591], ["Si", 0.6707, 0.5499, 0.6329], ["Si", 0.0231, 0.8072, 0.9083], ["O", 0.5386, 0.9468, 0.8367], ["O", 0.5497, 0.4701, 0.6299], ["N", 0.8187, 0.2158, 0.5527], ["O", 0.7079, 0.984, 0.8802], ["Ca", 0.919, 0.8767, 0.7906], ["O", 0.4117, 0.9123, 0.9805], ["Si", 0.4488, 0.8857, 0.5398], ["Ca", 0.5452, 0.6219, 0.5594], ["O", 0.1759, 0.6113, 0.5073], ["O", 0.5364, 0.3192, 0.6996], ["O", 0.2354, 0.0516, 0.6745], ["O", 0.859, 0.7679, 0.5803], ["Ca", 0.2074, 0.7268, 0.7302], ["Ca", 0.1529, 0.3515, 0.5051], ["O", 0.0666, 0.9447, 0.9124], ["O", 0.9922, 0.7818, 0.9524], ["O", 0.2825, 0.3903, 0.9103], ["O", 0.4152, 0.7516, 0.5291], ["O", 0.6282, 0.6673, 0.6145], ["Si", 0.7501, 0.1113, 0.7344], ["Ca", 0.7668, 0.8583, 0.5319], ["O", 0.7628, 0.4871, 0.6079], ["O", 0.5581, 0.0925, 0.9722], ["Ca", 0.459, 0.2172, 0.7409], ["O", 0.2617, 0.9291, 0.8477], ["Si", 0.938, 0.2819, 0.5425], ["O", 0.6602, 0.6784, 0.5112], ["O", 0.9325, 0.0733, 0.6036], ["N", 0.2368, 0.813, 0.6693], ["O", 0.5626, 0.4375, 0.5478], ["N", 0.1008, 0.0942, 0.4375], ["O", 0.4699, 0.984, 0.9133], ["Ca", 0.2872, 0.0597, 0.4709], ["O", 0.8101, 0.2319, 0.7253], ["O", 0.8891, 0.2033, 0.8711], ["Si", 0.4058, 0.3386, 0.8972], ["Ca", 0.5112, 0.3553, 0.8233], ["O", 0.567, 0.706, 0.7857], ["Ca", 0.892, 0.0084, 0.8882], ["Ca", 0.6984, 0.394, 0.7117], ["Si", 0.4237, 0.7266, 0.7847], ["O", 0.4846, 0.2544, 0.4945], ["O", 0.1926, 0.0984, 0.7463], ["Ca", 0.7617, 0.105, 0.8132], ["O", 0.6548, 0.5267, 0.8241], ["O", 0.8152, 0.2963, 0.4475], ["O", 0.1545, 0.9551, 0.6141], ["O", 0.6674, 0.5388, 0.7513], ["Ca", 0.2312, 0.2758, 0.9567], ["O", 0.3855, 0.6155, 0.6049], ["Ca", 0.8332, 0.6443, 0.8543], ["Ca", 0.4306, 0.285, 0.6538], ["N", 0.9053, 0.8667, 0.4243], ["Si", 0.9285, 0.8578, 0.4691], ["Si", 0.6902, 0.9253, 0.6812], ["O", 0.2114, 0.3801, 0.564], ["O", 0.6431, 0.77, 0.8691], ["N", 0.9013, 0.8028, 0.8851], ["Ca", 0.6029, 0.668, 0.7108], ["Si", 0.3908, 0.3352, 0.4725], ["Si", 0.9847, 0.1739, 0.8396], ["Ca", 0.9647, 0.8837, 0.6178], ["O", 0.7364, 0.001, 0.5738], ["O", 0.9034, 0.4774, 0.8691], ["O", 0.1048, 0.1968, 0.8593], ["Ca", 0.2505, 0.5704, 0.5612], ["O", 0.7365, 0.1682, 0.6194], ["Ca", 0.9521, 0.1325, 0.4797], ["O", 0.1871, 0.5453, 0.7056], ["Ca", 0.2134, 0.0615, 0.8847], ["Si", 0.1052, 0.4041, 0.5928], ["N", 0.1022, 0.5411, 0.6053], ["O", 0.3346, 0.4194, 0.5046], ["Ca", 0.7017, 0.834, 0.6091], ["Ca", 0.419, 0.808, 0.6395], ["O", 0.8585, 0.7383, 0.4846], ["Ca", 0.0002, 0.9705, 0.9696], ["Ca", 0.3657, 0.4737, 0.7277], ["Ca", 0.7443, 0.8154, 0.9235], ["O", 0.8164, 0.9735, 0.9534], ["Si", 0.7454, 0.6514, 0.4778], ["O", 0.9436, 0.2529, 0.8057], ["O", 0.7997, 0.8927, 0.6564], ["Ca", 0.3006, 0.5627, 0.4628], ["O", 0.4918, 0.2265, 0.5987], ["Si", 0.1677, 0.934, 0.6587], ["N", 0.6214, 0.6568, 0.9667], ["O", 0.291, 0.2486, 0.7001], ["O", 0.8766, 0.9613, 0.4929], ["Si", 0.8098, 0.1141, 0.5862], ["Si", 0.875, 0.4079, 0.4657], ["O", 0.8494, 0.0388, 0.7556], ["Ca", 0.7982, 0.3634, 0.8374], ["Si", 0.1974, 0.1456, 0.705], ["O", 0.7406, 0.9072, 0.8143], ["N", 0.461, 0.4376, 0.4476], ["O", 0.1256, 0.7258, 0.8936], ["O", 0.4523, 0.9825, 0.4488], ["O", 0.0482, 0.1988, 0.5341], ["O", 0.7943, 0.6777, 0.7947], ["O", 0.4871, 0.3061, 0.9331], ["N", 0.7889, 0.5157, 0.4758], ["Ca", 0.9069, 0.0956, 0.6671], ["O", 0.6515, 0.2368, 0.8363], ["Ca", 0.2056, 0.6261, 0.6517], ["Ca", 0.9933, 0.1717, 0.7533], ["O", 0.4049, 0.6623, 0.9093], ["Ca", 0.2337, 0.5928, 0.9184], ["O", 0.1697, 0.6001, 0.9765], ["O", 0.4526, 0.6329, 0.6724], ["Ca", 0.5158, 0.6181, 0.8593], ["O", 0.422, 0.36, 0.7726], ["Si", 0.4483, 0.0204, 0.9541], ["Si", 0.6602, 0.8952, 0.85], ["O", 0.3414, 0.9586, 0.5228], ["O", 0.0709, 0.2015, 0.697], ["O", 0.108, 0.3004, 0.6216], ["O", 0.4782, 0.4439, 0.8795], ["O", 0.7231, 0.0556, 0.6945], ["O", 0.637, 0.1228, 0.4262], ["N", 0.2773, 0.2587, 0.459], ["Ca", 0.5711, 0.0613, 0.6069], ["Ca", 0.1128, 0.1267, 0.5928], ["O", 0.3358, 0.1032, 0.9562], ["O", 0.5655, 0.9169, 0.5162], ["O", 0.9347, 0.346, 0.5019], ["O", 0.6597, 0.8495, 0.7162], ["Ca", 0.4147, 0.8481, 0.8742], ["Ca", 0.0082, 0.348, 0.8949], ["Ca", 0.5591, 0.1203, 0.8766], ["Ca", 0.2336, 0.7978, 0.5028], ["Ca", 0.5106, 0.7959, 0.4687], ["Ca", 0.486, 0.5226, 0.941], ["O", 0.3626, 0.3996, 0.9845], ["O", 0.3693, 0.6434, 0.7552], ["O", 0.3777, 0.7066, 0.8259], ["O", 0.7054, 0.5542, 0.6747], ["Ca", 0.5745, 0.0855, 0.483], ["O", 0.3369, 0.4513, 0.6517], ["Si", 0.6784, 0.6085, 0.7887], ["O", 0.1207, 0.114, 0.9857], ["Ca", 0.6156, 0.4154, 0.4921], ["Ca", 0.0293, 0.6331, 0.4719], ["O", 0.9907, 0.4509, 0.4455]]}, "structure_after_r2scan": {"lattice_angstrom": [[11.81, 0.0, 0.0], [0.0, 11.81, 0.0], [0.0, 0.0, 36.992]], "sites_fractional": [["In", 0.0059, 0.9894, 0.3997], ["In", 0.1901, 0.2178, 0.4092], ["In", 0.0223, 0.5063, 0.3919], ["In", 0.2391, 0.734, 0.401], ["In", 0.5082, 0.0244, 0.3978], ["In", 0.7357, 0.2258, 0.3984], ["In", 0.4863, 0.4658, 0.3974], ["In", 0.7674, 0.7777, 0.3978], ["P", 0.1311, 0.3602, 0.359], ["P", 0.3609, 0.1353, 0.3629], ["P", 0.1345, 0.8693, 0.3594], ["P", 0.3789, 0.6175, 0.3613], ["P", 0.6295, 0.3678, 0.3587], ["P", 0.8775, 0.1192, 0.3596], ["P", 0.6201, 0.8789, 0.3598], ["P", 0.8739, 0.6259, 0.3602], ["In", 0.9961, 0.2469, 0.3191], ["In", 0.2552, 0.0024, 0.3202], ["In", 0.0014, 0.7502, 0.3198], ["In", 0.2516, 0.4975, 0.3196], ["In", 0.4931, 0.245, 0.3199], ["In", 0.749, 0.9999, 0.3194], ["In", 0.4991, 0.7482, 0.3201], ["In", 0.7513, 0.5009, 0.3193], ["P", 0.125, 0.125, 0.2793], ["P", 0.375, 0.375, 0.2793], ["P", 0.125, 0.625, 0.2793], ["P", 0.375, 0.875, 0.2793], ["P", 0.625, 0.125, 0.2793], ["P", 0.875, 0.375, 0.2793], ["P", 0.625, 0.625, 0.2793], ["P", 0.875, 0.875, 0.2793], ["In", 0.0, 0.0, 0.2394], ["In", 0.25, 0.25, 0.2394], ["In", 0.0, 0.5, 0.2394], ["In", 0.25, 0.75, 0.2394], ["In", 0.5, 0.0, 0.2394], ["In", 0.75, 0.25, 0.2394], ["In", 0.5, 0.5, 0.2394], ["In", 0.75, 0.75, 0.2394], ["P", 0.125, 0.375, 0.1995], ["P", 0.375, 0.125, 0.1995], ["P", 0.125, 0.875, 0.1995], ["P", 0.375, 0.625, 0.1995], ["P", 0.625, 0.375, 0.1995], ["P", 0.875, 0.125, 0.1995], ["P", 0.625, 0.875, 0.1995], ["P", 0.875, 0.625, 0.1995], ["In", 0.0, 0.25, 0.1596], ["In", 0.25, 0.0, 0.1596], ["In", 0.0, 0.75, 0.1596], ["In", 0.25, 0.5, 0.1596], ["In", 0.5, 0.25, 0.1596], ["In", 0.75, 0.0, 0.1596], ["In", 0.5, 0.75, 0.1596], ["In", 0.75, 0.5, 0.1596], ["P", 0.125, 0.125, 0.1197], ["P", 0.375, 0.375, 0.1197], ["P", 0.125, 0.625, 0.1197], ["P", 0.375, 0.875, 0.1197], ["P", 0.625, 0.125, 0.1197], ["P", 0.875, 0.375, 0.1197], ["P", 0.625, 0.625, 0.1197], ["P", 0.875, 0.875, 0.1197], ["In", 0.996, 0.0006, 0.0772], ["In", 0.2498, 0.2514, 0.0813], ["In", 0.9905, 0.5054, 0.0813], ["In", 0.2502, 0.7517, 0.0796], ["In", 0.5009, 0.0002, 0.081], ["In", 0.7441, 0.2579, 0.0771], ["In", 0.5011, 0.4981, 0.0785], ["In", 0.754, 0.7529, 0.079], ["P", 0.1134, 0.3738, 0.0463], ["P", 0.3909, 0.1412, 0.0448], ["P", 0.1287, 0.8732, 0.0362], ["P", 0.3815, 0.6332, 0.0395], ["P", 0.6183, 0.3795, 0.0322], ["P", 0.8646, 0.1297, 0.0347], ["P", 0.6309, 0.8843, 0.0407], ["P", 0.8815, 0.6294, 0.036], ["In", 0.016, 0.2455, 0.0011], ["In", 0.2599, 0.027, 0.0066], ["In", 0.0494, 0.7034, 0.997], ["In", 0.2506, 0.4891, 0.0103], ["In", 0.4705, 0.2587, 0.9888], ["In", 0.7164, 0.0216, 0.9941], ["In", 0.5054, 0.7669, 0.9997], ["In", 0.7033, 0.5611, 0.0032], ["O", 0.5544, 0.9203, 0.6515], ["O", 0.0857, 0.8051, 0.7766], ["Ca", 0.1591, 0.7525, 0.8299], ["Ca", 0.6642, 0.3156, 0.5859], ["O", 0.6699, 0.6954, 0.4381], ["O", 0.1363, 0.6034, 0.4217], ["O", 0.9645, 0.0557, 0.8322], ["O", 0.3209, 0.7404, 0.4504], ["O", 0.0345, 0.3145, 0.9514], ["O", 0.3975, 0.2397, 0.8815], ["Ca", 0.2185, 0.947, 0.777], ["O", 0.4518, 0.898, 0.5816], ["Ca", 0.4113, 0.3373, 0.5563], ["Si", 0.4041, 0.5284, 0.6269], ["Ca", 0.5698, 0.9083, 0.7707], ["O", 0.3829, 0.8467, 0.7654], ["Ca", 0.1363, 0.3709, 0.6705], ["Ca", 0.8836, 0.5668, 0.5896], ["O", 0.9426, 0.3644, 0.5689], ["O", 0.0501, 0.8176, 0.4754], ["O", 0.0035, 0.9698, 0.6675], ["O", 0.6205, 0.0997, 0.7523], ["Si", 0.6449, 0.5349, 0.6304], ["Si", 0.0117, 0.8049, 0.9057], ["O", 0.5171, 0.9307, 0.8362], ["O", 0.5256, 0.4558, 0.629], ["N", 0.7952, 0.1911, 0.5452], ["O", 0.6833, 0.9674, 0.8816], ["Ca", 0.8848, 0.8542, 0.7815], ["O", 0.4081, 0.9123, 0.982], ["Si", 0.4311, 0.8847, 0.5381], ["Ca", 0.5293, 0.6044, 0.5494], ["O", 0.1599, 0.6049, 0.5058], ["O", 0.5097, 0.3375, 0.7036], ["O", 0.2122, 0.0428, 0.6794], ["O", 0.8393, 0.7534, 0.5801], ["Ca", 0.1796, 0.7064, 0.7288], ["Ca", 0.1386, 0.3201, 0.502], ["O", 0.0472, 0.9459, 0.9073], ["O", 0.001, 0.7839, 0.9507], ["O", 0.3061, 0.4213, 0.9152], ["O", 0.4057, 0.7512, 0.5262], ["O", 0.6163, 0.6367, 0.6027], ["Si", 0.737, 0.1008, 0.728], ["Ca", 0.7599, 0.845, 0.5312], ["O", 0.7484, 0.4593, 0.6154], ["O", 0.5633, 0.0845, 0.9697], ["Ca", 0.4489, 0.2076, 0.7399], ["O", 0.2341, 0.9239, 0.8377], ["Si", 0.9146, 0.2643, 0.5393], ["O", 0.6495, 0.6832, 0.5069], ["O", 0.9204, 0.0561, 0.5963], ["N", 0.19, 0.8062, 0.6729], ["O", 0.5745, 0.4219, 0.5428], ["N", 0.0889, 0.0959, 0.4368], ["O", 0.4544, 0.9749, 0.9138], ["Ca", 0.278, 0.0474, 0.4675], ["O", 0.7921, 0.2231, 0.7173], ["O", 0.8443, 0.202, 0.8713], ["Si", 0.4225, 0.3564, 0.903], ["Ca", 0.457, 0.327, 0.8263], ["O", 0.5478, 0.7064, 0.7853], ["Ca", 0.8656, 0.0005, 0.8864], ["Ca", 0.6798, 0.4037, 0.7089], ["Si", 0.4056, 0.7165, 0.7779], ["O", 0.4745, 0.2461, 0.4951], ["O", 0.1674, 0.1068, 0.7482], ["Ca", 0.7374, 0.1089, 0.8073], ["O", 0.6484, 0.5323, 0.8187], ["O", 0.7928, 0.2953, 0.4477], ["O", 0.1555, 0.9492, 0.6161], ["O", 0.6477, 0.5507, 0.7459], ["Ca", 0.22, 0.2618, 0.9447], ["O", 0.3764, 0.5416, 0.584], ["Ca", 0.8055, 0.644, 0.8523], ["Ca", 0.4241, 0.2899, 0.6534], ["N", 0.8901, 0.8746, 0.423], ["Si", 0.9197, 0.8519, 0.467], ["Si", 0.6651, 0.908, 0.6789], ["O", 0.1681, 0.3508, 0.5626], ["O", 0.6369, 0.7556, 0.8649], ["N", 0.8864, 0.7938, 0.8849], ["Ca", 0.5476, 0.6658, 0.7063], ["Si", 0.3807, 0.3268, 0.4738], ["Si", 0.946, 0.1918, 0.8407], ["Ca", 0.9262, 0.8736, 0.6201], ["O", 0.7182, 0.9821, 0.5737], ["O", 0.8427, 0.4748, 0.8743], ["O", 0.0605, 0.2381, 0.8599], ["Ca", 0.2081, 0.5371, 0.5586], ["O", 0.7344, 0.1582, 0.6156], ["Ca", 0.93, 0.1209, 0.4774], ["O", 0.1697, 0.5298, 0.7044], ["Ca", 0.1364, 0.0519, 0.8649], ["Si", 0.0661, 0.3753, 0.5928], ["N", 0.0727, 0.5095, 0.6086], ["O", 0.3163, 0.4063, 0.5057], ["Ca", 0.6655, 0.8122, 0.6063], ["Ca", 0.3644, 0.8419, 0.637], ["O", 0.8489, 0.7325, 0.4806], ["Ca", 0.9979, 0.9711, 0.9663], ["Ca", 0.3397, 0.4446, 0.7287], ["Ca", 0.7279, 0.8099, 0.9232], ["O", 0.8118, 0.9672, 0.9517], ["Si", 0.7347, 0.6468, 0.4746], ["O", 0.8914, 0.2507, 0.8046], ["O", 0.7637, 0.8504, 0.6548], ["Ca", 0.2866, 0.5529, 0.4631], ["O", 0.4847, 0.2242, 0.599], ["Si", 0.1365, 0.934, 0.6607], ["N", 0.6219, 0.6697, 0.9672], ["O", 0.278, 0.2448, 0.699], ["O", 0.8708, 0.9499, 0.4935], ["Si", 0.7958, 0.0957, 0.5811], ["Si", 0.8641, 0.4027, 0.4644], ["O", 0.833, 0.0366, 0.7534], ["Ca", 0.739, 0.3652, 0.841], ["Si", 0.1791, 0.1485, 0.7063], ["O", 0.7227, 0.912, 0.8134], ["N", 0.4508, 0.4311, 0.4495], ["O", 0.1188, 0.7314, 0.8895], ["O", 0.4461, 0.9741, 0.4472], ["O", 0.0252, 0.1822, 0.531], ["O", 0.7789, 0.6884, 0.7892], ["O", 0.5051, 0.3431, 0.9389], ["N", 0.7818, 0.5127, 0.4748], ["Ca", 0.9046, 0.1347, 0.6584], ["O", 0.6096, 0.2201, 0.8321], ["Ca", 0.186, 0.6166, 0.6516], ["Ca", 0.9712, 0.1761, 0.7526], ["O", 0.3979, 0.6741, 0.9011], ["Ca", 0.2294, 0.6023, 0.9169], ["O", 0.1674, 0.5978, 0.9749], ["O", 0.4013, 0.6485, 0.6486], ["Ca", 0.4984, 0.6196, 0.8496], ["O", 0.3828, 0.3337, 0.7742], ["Si", 0.4475, 0.0167, 0.9547], ["Si", 0.642, 0.8851, 0.8487], ["O", 0.3215, 0.9539, 0.5208], ["O", 0.0559, 0.2094, 0.6973], ["O", 0.0654, 0.2679, 0.6208], ["O", 0.4943, 0.4451, 0.8769], ["O", 0.7155, 0.0355, 0.6896], ["O", 0.6291, 0.1205, 0.4257], ["N", 0.2725, 0.2479, 0.4578], ["Ca", 0.5587, 0.0551, 0.6046], ["Ca", 0.1014, 0.1055, 0.5864], ["O", 0.3492, 0.1137, 0.96], ["O", 0.549, 0.919, 0.5163], ["O", 0.9219, 0.3374, 0.5002], ["O", 0.6256, 0.8418, 0.7152], ["Ca", 0.3799, 0.8525, 0.8733], ["Ca", 0.9493, 0.3496, 0.9001], ["Ca", 0.5415, 0.1047, 0.8767], ["Ca", 0.2215, 0.7878, 0.502], ["Ca", 0.5016, 0.7914, 0.4684], ["Ca", 0.5005, 0.5537, 0.933], ["O", 0.3171, 0.3454, 0.989], ["O", 0.3745, 0.634, 0.7443], ["O", 0.3448, 0.687, 0.8163], ["O", 0.662, 0.5641, 0.6721], ["Ca", 0.5648, 0.0799, 0.4827], ["O", 0.3126, 0.4432, 0.6456], ["Si", 0.6643, 0.615, 0.7836], ["O", 0.1207, 0.1101, 0.9832], ["Ca", 0.6193, 0.3851, 0.4876], ["Ca", 0.0142, 0.623, 0.4711], ["O", 0.9799, 0.4388, 0.4432]]}, "definitions": "The barrier for holes is the channel's valence edge less the insulator's, and that for electrons is the insulator's conduction edge less the channel's. By our own rule, the glass's valence edge passes over one filled level for every 20 anions, which in oxides usually puts it 0.2 to 0.7 eV under the highest, and with nitrogen can put it further. Its conduction edge passes over up to as many empty levels that are spread over fewer than ten atoms.", "run_times": ["r²SCAN and HSE06 on the channel's crystal in our DFT code (8 atoms): 28 s on 16 vCPUs (AMD EPYC).", "melt, quench and vibrations of the glass with PET-MAD, 6 runs (112 atoms): 1,668 to 2,996 s each on 4 vCPUs (AMD EPYC, Intel Xeon).", "r²SCAN relaxation of the glass in our DFT code, 6 runs (112 atoms): 234 to 1,024 s each on 16 vCPUs (AMD EPYC, Intel Xeon).", "levels of the glass in our DFT code, once with HSE06 and twice with dielectric-dependent PBE0, 6 runs (112 atoms): 234 to 1,181 s each on 16 vCPUs (AMD EPYC, Intel Xeon).", "melt and quench of the insulator on the channel with PET-MAD, 10 runs (256 atoms): 764 to 1,571 s each on 16 vCPUs (AMD EPYC, Intel Xeon).", "r²SCAN relaxation of the stack in our DFT code, 10 runs (256 atoms): 234 to 544 s each on 16 vCPUs (AMD EPYC, Intel Xeon)."]}